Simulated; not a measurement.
{"formula": "MgInCrO4", "space_group": "P4_122", "property": "relaxed structure and formation energy", "method": {"name": "r²SCAN+U (U = 1 eV on Cr)", "program": "dft", "known_error": "On oxides and halides with a U in our tests, it missed measured formation enthalpies by 0.03 eV per atom and volumes by 1% on average. Its competing phases and elements may have used any of our builds. Put on one zero, their energies agreed within 0.13 meV per atom in nine of ten, but about one magnetic run in fifty ended in another state."}, "notes": ["A learned potential took the relaxation's first steps, and DFT finished it. No distortion of lower symmetry was looked for, except any that an order of spins or orbitals brings, so the crystal may be unstable against one.", "The hull is built from a list of measured and predicted phases of these elements, in the same method. Most of those were relaxed by a learned potential and then loosely by DFT, which in a few left the potential's cell as it was.", "The energies of the metals with a U, and of O₂, F₂ and Cl₂, each have a shift that is fitted to measured formation enthalpies.", "A label such as O1 counts that element's sites, in the structure's order.", "The formation energy is relative to hcp Mg, tetragonal In, Cr's fitted energy and O₂'s fitted energy.", "Our list of phases has no other structure of this formula, so none was compared.", "Its gap is called direct or indirect in the zone of the magnetic cell, which is twice as large as the crystal's primitive cell and folds its bands.", "In our tests on oxides, the gap in r²SCAN with a U missed measured ones by 0.5 eV on average, and was about as often too wide as too narrow.", "r²SCAN+U can choose the wrong magnetic order, or give one to a crystal that really has none."], "values": {"formation_energy_eV_per_atom": -2.414, "energy_above_hull_meV_per_atom": 24, "band_gap_eV": 2.13, "gap_is_direct": false, "least_direct_gap_eV": 2.15, "density_g_per_cm3": 5.34, "volume_Å3_per_atom": 11.32, "magnetic_order": "antiferromagnetic", "kind_of_order_is_decided_in_this_method": true, "net_moment_μB_per_formula_unit": 0.0, "dimensions_of_bonding": 3, "is_polar": false, "nearest_neighbours_Å": {"Cr–O": 1.99, "In–O": 2.05, "Mg–O": 2.07}, "neighbours": {"Mg": "6 O (2 at 2.07, 2 at 2.08 and 2 at 2.10 Å) [MgO₆ octahedron, angles 81 to 99°]", "In": "4 O (2 at 2.05 and 2 at 2.07 Å) [InO₄ tetrahedron]", "Cr": "6 O (2 at 1.99, 2 at 2.00 and 2 at 2.02 Å) [CrO₆ octahedron, angles 82 to 96°]", "O1": "1 Cr at 1.99 Å, 1 In at 2.05 Å and 2 Mg at 2.07 and 2.08 Å", "O2": "2 Cr at 2.00 and 2.02 Å, 1 In at 2.07 Å and 1 Mg at 2.10 Å"}, "shortest_distances_of_other_pairs_Å": {"Mg–Mg": 3.03, "Mg–Cr": 3.04, "Cr–Cr": 3.04, "In–Cr": 3.55, "Mg–In": 3.56, "In–In": 3.72}, "lowest_mixture_of_other_formulas": [{"formula": "MgCr2O4", "space_group": "Fd-3m", "share_of_atoms": 0.5, "formation_energy_eV_per_atom": -2.621, "structure_is_from": "the Materials Project"}, {"formula": "In2O3", "space_group": "Ia-3", "share_of_atoms": 0.357, "formation_energy_eV_per_atom": -1.94, "structure_is_from": "the Materials Project"}, {"formula": "MgO", "space_group": "Fm-3m", "share_of_atoms": 0.143, "formation_energy_eV_per_atom": -3.047, "structure_is_from": "the Materials Project"}], "energy_above_that_mixture_meV_per_atom": 24}, "structure": {"cell": {"a": 6.083, "c": 8.568}, "sites": [["Mg", "4a", 0, 0.2488, 0], ["In", "4c", 0.2505, 0.2505, 0.375], ["Cr", "4b", 0.5, 0.2495, 0], ["O", "8d", 0.0292, 0.259, 0.7579], ["O", "8d", 0.2583, 0.4753, 0.983]], "relaxed_in": "r²SCAN+U (U = 1 eV on Cr)", "before_relaxation": {"source": "a calculated one from the Open Quantum Materials Database", "space_group": "P4_122", "cell": {"a": 6.096, "c": 8.57}, "sites": [["Mg", "4a", 0, 0.2476, 0], ["In", "4c", 0.2503, 0.2503, 0.375], ["Cr", "4b", 0.5, 0.2485, 0], ["O", "8d", 0.0284, 0.2566, 0.7591], ["O", "8d", 0.256, 0.4737, 0.9844]]}}, "notes_on_the_results": {"notes": ["Through its 6 O, Mg shares edges with 2 Mg and 4 Cr, and corners with 6 In. Through its 4 O, In shares corners with 6 Mg and 6 Cr. Through its 6 O, Cr shares edges with 4 Mg and 2 Cr, and corners with 6 In.", "Occupations of the d shells' natural orbitals, out of 1 for each spin, with U = 1 eV on Cr: Cr, majority 0.99 × 2, 0.98, 0.31, 0.30 and minority 0.23 × 2, 0.09, 0.08 × 2."]}, "run_times": {"relaxation_and_ground_state": ["The learned potential PET-OMat, first guess at the structure, which DFT may not use (28 atoms): 9 s on 4 vCPUs (AMD EPYC).", "r²SCAN+U single point, 5 runs (28 atoms): from 22 s (36 k-points, light settings) to 35 s (36 k-points, spin-polarised, light settings) on 4 vCPUs (AMD EPYC), summing to 2.4 min.", "r²SCAN+U single point, 8 runs (spin-polarised): from 14 s (56 atoms, 16 k-points, light settings) to 54 s (28 atoms, 108 k-points) on 16 vCPUs, summing to 3.8 min.", "r²SCAN+U relaxation, 2 runs (28 atoms, spin-polarised, 5 steps): 23 s (36 k-points) and 66 s (108 k-points) on 16 vCPUs (AMD EPYC).", "r²SCAN+U single point with band energies, 2 runs (56 atoms, 54 k-points, spin-polarised): 84 s (bands at 24 k-points) and 2.5 min (bands at 53 k-points) on 16 vCPUs (AMD EPYC).", "Together these used 2.6 vCPU-hours."]}}